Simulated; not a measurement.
{"formula": "SmMn2O5", "space_group": "Pbam", "property": "refractive index and optical absorption", "method": {"name": "r²SCAN+U by independent particles, moved to HSE06's gap, without excitons, local fields, phonons or spin–orbit coupling", "program": "our DFT code", "known_error": "We have no test on magnets or with 4f electrons held in the core, and in our tests on 54 other crystals with direct gaps over 1.2 eV, it missed the refractive index measured below the gap by 3% on average."}, "notes": ["The onsets share the error of HSE06's gap. In our tests on 44 magnetic insulators of 3d metals, HSE06 missed the measured gap, mostly an edge of absorption, by 0.7 eV on average, and was usually too wide.", "The remaining notes are on the crystal's structure and ground state.", "Sm is calculated as trivalent, with its 4f electrons held in the core, so their moment and levels are left out. Its PAW file is pslibrary's, regenerated with an added f projector that was set by agreement with VASP.", "Sm's empty 4f level may really lie below the conduction band, and narrow the gap.", "In our tests on oxides, the gap in r²SCAN with a U missed measured ones by 0.5 eV on average, and was about as often too wide as too narrow.", "r²SCAN+U can choose the wrong magnetic order, or give one to a crystal that really has none."], "structure": {"cell": {"a": 7.407, "b": 8.589, "c": 5.711}, "sites": [["Sm", "4g", 0.1395, 0.3279, 0], ["Mn", "4e", 0, 0, 0.2565], ["Mn", "4h", 0.0883, 0.6497, 0.5], ["O", "4f", 0, 0.5, 0.2755], ["O", "4g", 0.1592, 0.0531, 0], ["O", "4h", 0.1516, 0.0643, 0.5], ["O", "8i", 0.1006, 0.7941, 0.2467]], "relaxed_in": "r²SCAN+U (U = 1.7 eV on Mn)", "starting_structure": "a calculated one from the Materials Project"}, "values": {"refractive_index_at_long_wavelengths": 2.26, "electronic_permittivity": 5.09, "refractive_index_at_589_nm": 2.35, "refractive_index_at_589_nm_by_polarisation": {"along a": 2.24, "along b": 2.4, "along c": 2.42}, "birefringence_at_long_wavelengths": 0.163, "birefringence_at_589_nm": 0.179, "abbe_number": 16, "onset_of_direct_absorption_at_1_per_μm_eV": 3.36, "onset_above_band_gap_eV": 0.26, "onset_of_direct_absorption_at_10_per_μm_eV": 3.66, "direct_absorption_at_589_nm_per_μm": 0, "efficiency_of_an_ideal_solar_cell_0.5_μm_thick_by_direct_absorption_percent": 2.1}, "ground_state": {"method": "r²SCAN+U", "program": "our DFT code", "energy_above_hull_meV_per_atom": 0, "magnetic_order_without_4f_moments": "antiferromagnetic"}, "notes_on_the_results": {"notes": ["Every transition is moved up by 1.30 eV, which makes the least direct gap 3.13 eV, as in HSE06. The band gap in HSE06 is 3.10 eV, and without phonons nothing is absorbed between the two.", "The transition across r²SCAN+U's least direct gap is forbidden or nearly so: its Kane energy 2|p|²/m is under 0.01 eV. The first transition at that point whose mean Kane energy is 1 eV or more lies 1.75 eV higher.", "Some polarisation reaches 1 per μm at 3.25 eV, and at 3.58 eV all of them do, a spread of 0.33 eV. By axis, it is first reached at 3.45 eV along a, 3.58 eV along b and 3.25 eV along c.", "Up to 10 eV, the mean ε₂, smoothed by 0.1 eV, has a peak of 6.5 at 6.1 eV.", "Sunlight (AM1.5G) offers 1.4 mA/cm² above the band gap of 3.10 eV, of which a film 500 nm thick on a mirror, with no reflection at its front, absorbs 0.8. With only the radiative loss of a perfect absorber with that gap, a film's efficiency would be 2.1%.", "In a magnet one shift for all transitions is crude, and those within an ion's own shell, which colour many such crystals, are missing. Its magnetic order, with its orbitals, has less symmetry than the given structure, and so adds to any difference between polarisations. Domains, or warmth, would average that part out. The 4f electrons of Sm are held in the core, so every transition from or to them is missing, and the real crystal can absorb light below these onsets."]}, "run_times": {"this_property": ["Our DFT code, HSE06 single point with band energies (64 atoms, 8 k-points, bands at 7 k-points, spin-polarised): 24 min on 32 vCPUs (AMD EPYC).", "Our DFT code, r²SCAN+U single point with independent-particle optics (64 atoms, 60 k-points, 30-point k-mesh for the optics, 571 bands, k·p interpolation between the k-points, spin-polarised): 6.2 min on 16 vCPUs (AMD EPYC).", "Our DFT code, r²SCAN+U single point with independent-particle optics (64 atoms, 60 k-points, 1 k-point for the optics, 206 empty bands, spin-polarised): 5.3 min on 16 vCPUs (AMD EPYC).", "Together these used 16 vCPU-hours."]}}